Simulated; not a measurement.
{"material": "amorphous Zn₅₂In₂₉Si₁₉ oxide", "nominal_atomic_percent": {"In": 12.42, "O": 57.17, "Si": 8.14, "Zn": 22.27}, "how_its_cells_were_made": "The learned potential PET-MAD-S 1.6 cooled 6 melts of about 98 atoms (starting temperature 3500 to 3900 K) at 78 to 85 K/ps, with its pressure corrected to DFT's, to 45% of their starting temperature, and then to 300 K in a few ps. VASP, in r²SCAN+rVV10 without spin, then relaxed each glass's atoms and volume at 0 K. Springs kept the hot anions from pairing. So fast a quench leaves more disorder than a real glass has, and the composition may really crystallise or unmix.", "cell": "Number 2 of 6. One cell's values scatter about the glass's.", "atoms_in_the_cell": {"In": 12, "O": 56, "Si": 8, "Zn": 22}, "structure": {"method": "A learned potential's quench, last relaxed in r²SCAN+rVV10 by our DFT code.", "cubic_cell_side_angstrom": 10.655, "positions_angstrom": {"In": [[7.99, 2.58, 10.04], [10.14, 9.0, 2.35], [5.98, 5.38, 10.43], [2.97, 3.67, 10.31], [0.1, 8.77, 8.53], [6.36, 0.83, 6.04], [7.59, 9.83, 0.56], [9.57, 0.47, 5.22], [1.84, 1.25, 7.64], [1.15, 2.73, 4.46], [1.35, 5.56, 2.15], [0.25, 5.1, 8.31]], "O": [[9.88, 6.88, 8.8], [6.6, 10.16, 7.72], [9.64, 3.71, 9.18], [6.98, 7.72, 3.97], [8.41, 1.35, 8.32], [5.69, 9.4, 10.34], [3.29, 0.3, 9.16], [0.31, 1.83, 6.2], [9.57, 2.32, 0.93], [1.29, 4.84, 0.22], [1.91, 3.2, 8.46], [7.3, 10.02, 4.83], [0.76, 7.44, 1.64], [1.84, 8.15, 9.92], [0.63, 4.68, 3.9], [0.02, 9.51, 4.33], [8.12, 2.0, 5.69], [8.63, 9.48, 9.34], [1.68, 7.41, 4.45], [3.2, 0.28, 6.36], [4.25, 0.71, 1.5], [4.78, 2.84, 9.45], [8.65, 8.19, 1.22], [3.94, 3.29, 1.75], [9.45, 4.71, 6.68], [6.75, 1.13, 0.2], [7.67, 2.07, 2.82], [6.95, 3.99, 8.63], [4.35, 7.97, 8.13], [8.99, 0.02, 1.99], [1.13, 9.85, 1.16], [1.08, 8.75, 6.71], [5.27, 1.41, 4.31], [3.24, 8.27, 1.66], [4.69, 9.22, 4.22], [2.78, 3.7, 5.43], [5.41, 2.48, 6.88], [5.8, 4.26, 4.25], [4.72, 4.84, 7.63], [9.06, 9.81, 6.83], [3.22, 5.78, 2.92], [6.3, 9.82, 2.34], [7.15, 6.73, 9.41], [7.2, 3.94, 0.84], [8.3, 4.83, 3.48], [2.04, 2.01, 0.73], [9.83, 7.29, 5.33], [4.31, 6.54, 5.15], [6.41, 5.95, 1.88], [10.17, 1.73, 3.55], [1.97, 5.98, 7.69], [2.55, 1.53, 3.38], [9.21, 5.5, 1.14], [3.96, 5.56, 10.32], [6.99, 6.73, 6.51], [0.53, 0.12, 8.82]], "Si": [[3.17, 1.86, 1.9], [9.12, 1.6, 2.3], [5.48, 3.5, 8.13], [1.83, 8.41, 0.87], [8.2, 10.42, 8.1], [7.83, 5.08, 1.92], [0.55, 8.21, 5.29], [6.3, 9.16, 3.83]], "Zn": [[2.59, 5.61, 4.86], [10.29, 3.96, 0.36], [7.46, 3.24, 4.34], [6.15, 8.33, 8.85], [5.0, 0.77, 9.95], [6.22, 6.1, 4.64], [9.69, 5.4, 4.84], [5.01, 6.68, 6.88], [3.53, 7.69, 3.66], [8.91, 6.97, 10.47], [9.29, 2.79, 7.2], [8.01, 5.7, 7.8], [4.65, 9.4, 1.26], [6.02, 1.25, 2.3], [1.6, 0.42, 10.38], [8.09, 8.17, 5.74], [2.88, 4.35, 7.25], [4.83, 4.81, 2.59], [3.05, 6.81, 9.12], [3.67, 0.25, 4.51], [4.56, 3.07, 5.1], [3.57, 9.63, 7.71]]}}, "density": {"method": "The volume that VASP's r²SCAN+rVV10 gave after the learned potential's quench.", "known_error": "It was 4% from the measured density (root mean square) in 45 oxide glasses and dense films.", "g_per_cm3": 5.4}, "thermal_conductivity": {"method": "Calculated by the harmonic theory of Allen and Feldman, in r²SCAN+rVV10 without spin, by our plane-wave PAW DFT code. That relaxed the cell's atoms again at its volume, to 0.003 eV/Å, and found its force constants by perturbation theory, at 500 eV and Γ. They were interpolated to 4×4×4 wavevectors, with the long-ranged forces of the Born charges. A mode's diffusivity sums its couplings to the others by the heat flux, and we gave that sum's delta function a Gaussian's standard deviation of 1.1 meV, which is four spacings of the lower half of the modes. The modes have Bose–Einstein statistics, and the structure is frozen at every temperature. Anharmonicity, the long free paths of sound waves, any electrons' heat and a film's interfaces are left out.", "known_error": "It usually reads low, and it failed its check on films. For about 55 bulk oxide glasses at room temperature, it gave a median 0.8 of the measured value, and 0.65 to 1.1 for eight in ten. About a quarter of those were measured as diffusivities, which we multiplied by our own heat capacities. For 19 oxide and nitride films the median was 0.8 too, but that range was 0.5 to 1.6, and it predicted the changes between one laboratory's films no better than assuming none. In–Zn and In–Ga–Zn oxides read 0.45 to 0.75, and no oxide of Hf or Zr could be checked. Other temperatures are nearly unchecked, and the cold values can be much lower still, as Si₃N₄'s was at 100 K.", "at_300_k_w_per_m_k": 0.681, "along_x_y_and_z_at_300_k_w_per_m_k": [0.663, 0.707, 0.672], "by_temperature_w_per_m_k": {"100 K": 0.418, "150 K": 0.528, "200 K": 0.599, "250 K": 0.647, "300 K": 0.681, "400 K": 0.722, "500 K": 0.745, "600 K": 0.759}}, "dielectric_response": {"method": "Perturbation theory in r²SCAN+rVV10 by our DFT code, on a shifted 2×2×2 mesh, with the ions' part from the harmonic modes at Γ. One soft mode can dominate that part in a cell.", "known_error": "These weren't themselves checked against measurements. In 356 oxide cells both constants were a median 2% above those of a method in VASP, whose static constant erred by about 25% against measured oxides. That one was 1.6 to 1.8 times too high for five of nine films with much La or Zr, and only 0.4 to 0.6 of the four highest measured constants, those of Nb₂O₅, SrTa₂O₆, LaLuO₃ and a bismuth borate.", "electronic_dielectric_constant": 3.76, "static_dielectric_constant": 11.9, "mean_born_charges_e": {"In": 3.2, "O": -1.97, "Si": 3.14, "Zn": 2.12}}, "run_times": ["r²SCAN+rVV10 relaxation, perturbation theory with a field and Allen–Feldman sums in our DFT code (98 atoms): 648 s on 16 vCPUs (AMD EPYC)."]}